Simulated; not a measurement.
{"series": "Fluorite oxides with 6 Ho on cation sites and 3 anion vacancies, in a cell of 32 formula units, stress-free", "what_changes": "the host", "about": "These values are gathered from the members' own records, and the series may have further members that aren't given here. A pair of members is compared in the methods that have both. The methods disagree on it if two put it in opposite orders, each by more than any stated margin, and it's otherwise too close to tell if one is within that margin. Signs are counted likewise. A percentage is null where the mean size is within the margin. Agreement between methods doesn't show that they're right.", "quantities": [{"quantity": "the monoclinic (P2₁/c) phase's energy over the polar phase's, in meV per formula unit"}, {"quantity": "the tetragonal (P4₂/nmc) phase's energy over the polar phase's, in meV per formula unit"}, {"quantity": "the polar phase's gap, in eV", "methods_and_checks": ["DFT, from structures that the learned potential PET-MAD proposed. Each semilocal functional has its own relaxations, and any other method is a single point on those of r²SCAN+rVV10. The gap counts a defect's level. The nearest checks against measurements follow. The HSE06 gap, against a film of Hf0.5Zr0.5O2: 6% too high on 1 value (mark 10%). This met our marks."], "members": [{"member": "Hf0.5Zr0.5O2", "note": "Its own record lists a doubt. The cell that is listed as the polar phase is strongly distorted, and lies 32% of the way to the antipolar phase. Of two searches for the stress-free polar phase, before any neutral vacancy was added, the less distorted cell was kept, which lay 32% of the way to another phase or variant. The other, at 38%, was 20 meV per formula unit lower in r²SCAN+rVV10.", "r²SCAN+rVV10": 4.21, "r²SCAN": 4.24, "PBEsol": 3.74, "LDA": 3.75, "HSE06": 5.29}, {"member": "HfO2", "note": "The polar phase isn't kept in LDA. Its own record lists a doubt. The cell that is listed as the polar phase is strongly distorted, and lies 40% of the way to the tetragonal phase.", "r²SCAN+rVV10": 4.38, "r²SCAN": 4.44, "PBEsol": 3.91, "HSE06": 5.54}, {"member": "ZrO2", "note": "The polar phase isn't kept in LDA. Its own record lists a doubt. The cell that is listed as the polar phase is strongly distorted, and lies 37% of the way to the tetragonal phase. Of two searches for the stress-free polar phase, before any neutral vacancy was added, the less distorted cell was kept, which lay 37% of the way to another phase or variant. The other, at 41%, was 8 meV per formula unit lower in r²SCAN+rVV10.", "r²SCAN+rVV10": 3.9, "r²SCAN": 3.94, "PBEsol": 3.49, "HSE06": 5.02}], "agreement": {"margin": 0.03, "all methods": {"on_each_member's_sign": {"agree": 3, "disagree": 0}, "on_each_pair's_order": {"agree": 3, "disagree": 0}}, "r²SCAN against r²SCAN+rVV10": {"on_each_member's_sign": {"agree": 3, "disagree": 0}, "on_each_pair's_order": {"agree": 3, "disagree": 0}, "mean_difference": 0.0433, "mean_absolute_difference_as_percent_of_the_mean_size": 1.0, "mean_absolute_difference_in_changes_between_members_as_percent_of_their_mean_size": 6.3}, "PBEsol against r²SCAN+rVV10": {"on_each_member's_sign": {"agree": 3, "disagree": 0}, "on_each_pair's_order": {"agree": 3, "disagree": 0}, "mean_difference": -0.45, "mean_absolute_difference_as_percent_of_the_mean_size": 10.8, "mean_absolute_difference_in_changes_between_members_as_percent_of_their_mean_size": 12.5}, "HSE06 against r²SCAN+rVV10": {"on_each_member's_sign": {"agree": 3, "disagree": 0}, "on_each_pair's_order": {"agree": 3, "disagree": 0}, "mean_difference": 1.12, "mean_absolute_difference_as_percent_of_the_mean_size": 26.9, "mean_absolute_difference_in_changes_between_members_as_percent_of_their_mean_size": 16.7}}}]}